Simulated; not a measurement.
{"formula": "Mn(OH)2", "space_group": "P-3m1", "property": "magnetocrystalline anisotropy and orbital moments", "method": {"name": "r²SCAN with spin–orbit coupling, in the projected form, by second variation", "program": "dft", "known_error": "On insulators with first-row d³ or high-spin d⁵ ions in our tests, it missed the measured anisotropy by up to 0.35 meV per magnetic atom. On eight of those in the DFT code, second variation missed by up to 0.13 meV, which was half of that crystal's measured value, and gave the wrong sign for one with a tiny anisotropy. r²SCAN has no unique form for spins that can tilt. On 60 random magnets with small cells, in the DFT code but with older PAW data and coarser k-meshes, the spin–orbit part in its multicollinear form, which we trust less, differed from the projected form's by a median of 21%, and had the other sign for 6. In the projected form, second variation came within 10% of self-consistent runs for 56 of the 58 of those that had both."}, "notes": ["These values belong to the calculated collinear order, which may well not be the real one, and another order would have others.", "Spin–orbit coupling is added to the collinear state by second variation. In r²SCAN the spin moments within atomic spheres are Mn ±4.26 μB. This calculation leaves out the U, so its moments and gap differ from the ground state's. Without spin–orbit coupling, and on a rough k-mesh, the gap is about 2.0 eV.", "The anisotropy is for 0 K, and includes the dipolar energy. We haven't tested the orbital moments against measurements.", "The remaining notes are on the crystal's structure and ground state.", "In our tests on oxides of divalent Mn or Ni, the gap in r²SCAN with a U was mostly too narrow, by up to 1.8 eV.", "r²SCAN+U+rVV10 can choose the wrong magnetic order, or give one to a crystal that really has none."], "caution": "Some of these results are doubtful; see the notes after them.", "structure": {"cell": {"a": 3.316, "c": 4.593}, "sites": [["Mn", "1a", 0, 0, 0], ["O", "2d", "1/3", "2/3", 0.2344], ["H", "2d", "1/3", "2/3", 0.4444]], "relaxed_in": "r²SCAN+U+rVV10 (U = 1.7 eV on Mn)", "starting_structure": "a calculated one from the Materials Project"}, "values": {"anisotropy_constant_MJ_per_m3": 0.075, "anisotropy_energy_meV_per_magnetic_atom": 0.02, "easy_axis": "[0.50 1 0.11]", "hard_axis": "a", "direction_is_clear_of_the_known_error": false, "orbital_moments_μB": {"spins along [0.50 1 0.11]": {"Mn": 0.002}, "spins along [−0.14 −0.28 1]": {"Mn": 0.002}}}, "ground_state": {"method": "r²SCAN+U+rVV10", "program": "dft", "energy_above_hull_meV_per_atom": 0, "magnetic_order": "antiferromagnetic"}, "notes_on_the_results": {"notes": ["In the calculated order, spins are opposed in 2/3 of the Mn–Mn pairs at 3.32 Å and in all at 4.59 Å. The real crystal's pattern can be another.", "The easiest direction comes out as [0.50 1 0.11]. Spins along [−0.14 −0.28 1] cost 0.0205 meV per magnetic atom more, and along a, the hardest, 0.0873. The barrier between the first two is K = 0.075 MJ/m³. K is less than semilocal functionals usually miss by in an insulator, so which direction is easier isn't settled. The order has less symmetry than the crystal, and this is for the domain whose spins are reversed by the shortest step along [110] and kept by that along a.", "In meV per magnetic atom, the energy along [−0.14 −0.28 1] less that along [0.50 1 0.11] is made of −0.0030 from spin–orbit coupling in second variation and +0.0234 from the dipolar fields between the atoms (without a sample's shape). Half the change in each element's spin–orbit energy is Mn +0.0073, O −0.0098, H +0.0000. That splits what two elements cause together equally between them, and would add up to the first part if second order were exact.", "Orbital moments are means over a site's atoms, projected on orthogonalised (Löwdin) atomic orbitals, in second variation, and positive where parallel to the atom's spin.", "The elements' parts nearly cancel, so second variation may be far off a self-consistent result.", "The dipolar part is summed over the spin density of the run without spin–orbit coupling. It leaves out each atom's field on itself, taking an atom to be all the points that lie nearest to it. With touching spheres as the atoms, it would be +0.0156 meV per magnetic atom, in place of +0.0234.", "In its projected form, r²SCAN sees the spin density only along the direction that is being tested, so a tilt of the spins away from that direction has no exchange field.", "The finest k-mesh has 512 points, with a smearing of 0.05 eV. The directions are compared by their free energies at that smearing. The PAW data and the cutoff, of 594 eV, are the defaults of the DFT code."]}, "run_times": {"this_property": ["r²SCAN single point (20 atoms, 4×4×4 k-mesh, spin-polarised): 19 s on 4 vCPUs (Intel Xeon).", "NumPy and SciPy, dipolar sum over the spin density: 16 s on 4 vCPUs (Intel Xeon).", "r²SCAN single point with force-theorem magnetic anisotropy, continued from the converged state (20 atoms, 4×4×4 k-mesh, 8×8×8 k-mesh for the non-self-consistent bands, spin-polarised): 4.7 min on 4 vCPUs (Intel Xeon).", "Together these used 21 vCPU-minutes."]}}